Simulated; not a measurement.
{"formula": "KTlWS4", "space_group": "P2_1/m", "property": "orbital make-up of the electronic states", "method": {"name": "r²SCAN+rVV10, with Löwdin's projections of the states", "program": "our DFT code", "known_error": "In our tests on 61 crystals, our DFT code and VASP agreed within 0.05 eV on a centre and 1 point on a share nine times in ten, but another choice of orbitals often changes a share by 10 to 60% of itself, and typically moves a centre by 0.1 eV, or by 0.3 for an early metal's d and 0.7 for a metal's p."}, "notes": ["Our DFT code projects the states on free atoms' orbitals, made orthogonal by Löwdin's method, and our own script averages over energy, so counts and shares are approximate.", "A shell's centre is the mean energy of the middle 80% of its filled states, over all its element's atoms, and its marks are the means around their 10% and 90% points. Its count includes its share of the bonds, so a formally empty shell has one too.", "Energies are from the valence-band top, and states are counted down to −17 eV. A shell may have gaps between its marks, so its centre is a mean and needn't be a level. Weight in a distant band can pull a mark far out, and the centre too.", "The shares of the highest filled and the lowest empty state are means over any states that are degenerate with them. Those within 0.3 eV can differ, since a flatter band nearby can outweigh that state.", "The rest of the states lies in shells that aren't named, such as most elements' outer s, or in no orbital, as between the atoms. Most metals' empty p shells aren't projected on, so their neighbours' counts and shares take in part of that weight.", "These states are calculated without spin–orbit coupling, which would split Tl 6p and W 5d.", "The remaining notes are on the crystal's structure and ground state.", "The gap in r²SCAN+rVV10 is typically 20 to 30% too narrow, by our tests."], "structure": {"cell": {"a": 6.555, "b": 6.828, "c": 9.319, "beta": 110.28}, "sites": [["K", "2e", 0.1998, 0.25, 0.0124], ["Tl", "2e", 0.3246, 0.25, 0.5882], ["W", "2e", 0.8191, 0.25, 0.2234], ["S", "2e", 0.5724, 0.25, 0.3327], ["S", "2e", 0.6714, 0.25, 0.9718], ["S", "4f", -0.0298, 0.006, 0.6996]], "relaxed_in": "r²SCAN+rVV10", "starting_structure": "a calculated one from the Alexandria database"}, "values": {"filled_shells": {"K 3p": {"electrons_per_atom": 6.0, "centre_eV": -12.72, "lower_mark_eV": -12.9, "upper_mark_eV": -12.2}, "Tl 6s": {"electrons_per_atom": 1.9, "centre_eV": -3.69, "lower_mark_eV": -5.0, "upper_mark_eV": -1.0}, "Tl 6p": {"electrons_per_atom": 0.8, "centre_eV": null, "lower_mark_eV": null, "upper_mark_eV": -1.0}, "W 5d": {"electrons_per_atom": 4.6, "centre_eV": null, "lower_mark_eV": null, "upper_mark_eV": -2.1}, "S 3p": {"electrons_per_atom": 4.5, "centre_eV": -1.86, "lower_mark_eV": -3.6, "upper_mark_eV": -0.4}}, "shares_within_0.3_eV_of_the_valence_band_top_percent": {"S 3p": 96, "Tl 6s": 1, "W 5d": 1, "Tl 6p": 1, "the rest": 1}, "shares_within_0.3_eV_of_the_conduction_band_bottom_percent": {"W 5d": 52, "S 3p": 30, "Tl 6p": 11, "the rest": 7}, "shares_of_the_highest_filled_state_percent": {"S 3p": 99, "the rest": 1}, "shares_of_the_lowest_empty_state_percent": {"W 5d": 53, "S 3p": 27, "Tl 6p": 14, "the rest": 6}}, "ground_state": {"method": "r²SCAN+rVV10", "program": "our DFT code", "energy_above_hull_meV_per_atom": 9, "magnetic_order": "none"}, "notes_on_the_results": {"notes": ["Part of Tl 6p lies far down, among the s bands, which pull its lower mark down to −12.1 eV, and can pull its centre too, which comes out at −4.36 eV, so neither is given as a value.", "Part of W 5d lies far down, among the s bands, which pull its lower mark down to −8.5 eV, and can pull its centre too, which comes out at −3.14 eV, so neither is given as a value.", "The highest energy at which K 3p holds most of the states is −12.63 eV, with no empty range between that and the next filled states."]}, "run_times": {"this_property": ["Our DFT code, r²SCAN+rVV10 single point with density of states (14 atoms, 48 k-points, 504-point k-mesh for the density of states): 43 s on 16 vCPUs (Intel Xeon)."]}}